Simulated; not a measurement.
{"formula": "Sc3GaS2", "space_group": "Immm", "property": "orbital make-up of the electronic states", "method": {"name": "r²SCAN, with Löwdin's projections of the states", "program": "our DFT code", "known_error": "In our tests on 61 crystals, our DFT code and VASP agreed within 0.05 eV on a centre and 1 point on a share nine times in ten, but another choice of orbitals often changes a share by 10 to 60% of itself, and typically moves a centre by 0.1 eV, or by 0.3 for an early metal's d and 0.7 for a metal's p."}, "notes": ["Our DFT code projects the states on free atoms' orbitals, made orthogonal by Löwdin's method, and our own script averages over energy, so counts and shares are approximate.", "A shell's centre is the mean energy of the middle 80% of its filled states, over all its element's atoms, and its marks are the means around their 10% and 90% points. Its count includes its share of the bonds, so a formally empty shell has one too.", "Energies are from the Fermi level, and states are counted down to −17 eV. A shell may have gaps between its marks, so its centre is a mean and needn't be a level. Weight in a distant band can pull a mark far out, and the centre too.", "Densities of states are of both spins, and are converged to about 5%, except beside narrow peaks and in dips. Those at the Fermi level are averaged over about 0.1 eV, so beside a steep edge they take in its tail.", "The rest of the states lies in shells that aren't named, such as most elements' outer s, or in no orbital, as between the atoms. Most metals' empty p shells aren't projected on, so their neighbours' counts and shares take in part of that weight.", "The d shell of Sc is wide enough to take in part of the neighbours' states, so its weight in the filled states and at the Fermi level can be too high."], "structure": {"cell": {"a": 3.632, "b": 5.341, "c": 11.6}, "sites": [["Sc", "2a", 0, 0, 0], ["Sc", "4i", 0, 0, 0.3267], ["Ga", "2d", 0.5, 0, 0.5], ["S", "4j", 0.5, 0, 0.1666]], "relaxed_in": "r²SCAN", "starting_structure": "a calculated one from the Alexandria database"}, "values": {"filled_shells": {"Sc 3d": {"electrons_per_atom": 1.9, "centre_eV": -2.81, "lower_mark_eV": null, "upper_mark_eV": -0.6}, "Ga 4s": {"electrons_per_atom": 1.3, "centre_eV": -6.3, "lower_mark_eV": -7.5, "upper_mark_eV": -4.8}, "Ga 4p": {"electrons_per_atom": 2.6, "centre_eV": -1.57, "lower_mark_eV": -5.2, "upper_mark_eV": -0.6}, "S 3p": {"electrons_per_atom": 4.7, "centre_eV": -5.04, "lower_mark_eV": -6.3, "upper_mark_eV": -4.1}}, "states_at_the_fermi_level_per_eV_per_atom": 0.19, "mean_states_per_eV_per_atom_in_ranges_from_the_fermi_level": {"−1.5 to 0 eV": 0.54, "−0.3 to 0 eV": 0.2, "0 to 0.3 eV": 0.21, "0 to 1.5 eV": 0.54}, "shares_at_the_fermi_level_percent": {"Sc 3d": 74, "Ga 4p": 16, "S 3p": 5, "the rest": 5}, "states_at_the_fermi_level_per_eV_per_atom_of_its_element": {"Sc 3d": 0.29, "Ga 4s": 0.002, "Ga 4p": 0.18, "S 3p": 0.029}}, "ground_state": {"method": "r²SCAN", "program": "our DFT code", "energy_above_hull_meV_per_atom": 38, "magnetic_order": "none"}, "notes_on_the_results": {"notes": ["Part of Sc 3d lies far down, among the s bands, which pull its lower mark down to −7.9 eV, so that isn't given as a value.", "Within 1.5 eV of the Fermi level the density of states, per eV and atom and averaged over about 0.1 eV, is highest (1.04) at −1.20 eV. It stays above half of that from −1.58 to −0.78 eV, which reaches beyond those 1.5 eV. Within 1.5 eV of the Fermi level it is lowest (0.19) at the Fermi level."]}, "run_times": {"this_property": ["Our DFT code, r²SCAN single point with density of states (6 atoms, 10×10×10 k-mesh, 19×19×19 k-mesh for the density of states): 25 s on 16 vCPUs (AMD EPYC)."]}}